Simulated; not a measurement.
{"formula": "HSCl7", "space_group": "P-1", "property": "band gap", "method": {"name": "HSE06, without phonons or spin–orbit coupling, but for the values that name the coupling", "program": "dft", "known_error": ""}, "notes": ["Coordinates of k are in the reciprocal axes of the conventional cell.", "The remaining notes are on the crystal's structure and ground state.", "DFT overbinds the Cl₃⁻ ion. In our test of the free ion, Cl⁻ and Cl₂ bind by 1.07 eV in CCSD(T), but by 1.50 in r²SCAN and 1.29 in HSE06. So a crystal that holds it can seem more stable than it is, by about that difference for each ion. In our tests on three salts of Br₃⁻ and I₃⁻, which are measured from the solid halogens, r²SCAN and HSE06 differed by under 0.1 eV, against 0.6 to 0.7 for those of F₃⁻."], "structure": {"cell": {"a": 7.781, "b": 7.91, "c": 7.946, "alpha": 96.3, "beta": 102.23, "gamma": 91.4}, "sites": [["H", "2i", 0.1667, 0.3246, 0.0415], ["S", "2i", 0.3154, 0.7348, 0.279], ["Cl", "2i", 0.0676, 0.2694, 0.7952], ["Cl", "2i", 0.1597, 0.9766, 0.8415], ["Cl", "2i", 0.2453, 0.7259, 0.8878], ["Cl", "2i", 0.2468, 0.3539, 0.2109], ["Cl", "2i", 0.3099, 0.9891, 0.2858], ["Cl", "2i", 0.3094, 0.7028, 0.527], ["Cl", "2i", 0.4251, 0.2968, 0.7217]], "relaxed_in": "r²SCAN+rVV10", "starting_structure": "a guess, made by putting other elements into another crystal's structure, and relaxing or resizing it with learned potentials"}, "values": {"band_gap_eV": 3.38, "gap_type": "indirect", "valence_top_at": "zone-boundary point k = (0.5, 0, 0)", "conduction_bottom_at": "zone-boundary point k = (0.5, 0.5, −0.5)", "least_direct_gap_eV": 3.42, "least_direct_gap_at": "zone-boundary point k = (0.5, 0.5, −0.5)", "band_gap_with_spin_orbit_eV": 3.38}, "ground_state": {"method": "r²SCAN+rVV10", "program": "dft", "energy_above_hull_meV_per_atom": 16, "band_gap_eV": 2.46, "magnetic_order": "none"}, "notes_on_the_results": {"notes": ["Spin–orbit coupling doesn't change the gap in r²SCAN on this structure, and so is taken not to change HSE06's."]}, "run_times": {"this_property": ["HSE06 single point with band energies (18 atoms, 3×3×3 k-mesh, bands at 7 k-points): 30 s on 32 vCPUs (Intel Xeon).", "r²SCAN single point (18 atoms, 3×3×3 k-mesh): 15 s on 4 vCPUs (Intel Xeon).", "r²SCAN single point (18 atoms, 96 k-points): 15 s on 16 vCPUs (Intel Xeon).", "r²SCAN single point with band energies, 2 runs (18 atoms, 3×3×3 k-mesh): 19 s (bands at 29 k-points) and 31 s (bands at 92 k-points) on 16 vCPUs (Intel Xeon).", "r²SCAN+SOC single point with band energies (18 atoms, 3×3×3 k-mesh, with a search for the band edges over many further k-points): 20 s on 16 vCPUs (Intel Xeon).", "Together these used 40 vCPU-minutes.", "Of these, the runs added for a study of the band edges with spin–orbit coupling (methods run: r²SCAN, r²SCAN+SOC) used 24 vCPU-minutes.", "A calculation may also rest on runs that weren't added for it."]}}